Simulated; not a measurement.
{"material": "amorphous Hf₀.₈Si₀.₂O₂ on 4H-SiC", "family": "amorphous insulators on GaN and silicon carbide", "design": {"channel": "4H-SiC", "host": "Hf", "guest": "Si", "share": 0.2, "nitrogen": 0}, "what": "one cell of amorphous Hf₀.₈Si₀.₂O₂", "formula": "Hf28O70Si7", "method": "Quenched from the melt with the learned potential PET-MAD, which also gave the vibrations, and relaxed with its cell in r²SCAN (our DFT code). The gap with vibrations is from one snapshot, so its difference from the gap at rest is noisy. A gap is at Γ. It passes over one filled level for every 20 anions, and up to as many empty ones that are spread over fewer than ten atoms. The optical permittivity is from r²SCAN in VASP.", "check_against_measurements": {"summary": "Barriers for holes were compared with 18 photoemission values from three groups, mostly of simple oxides on GaN. A change of insulator within one group's values was 0.63 eV off, against 1.03 eV for predicting no change, but among the metal oxides alone it was hardly better than predicting no change. Barriers for electrons failed the same check (1.6 eV off, no better than no change), and oxynitrides, the interface's own dipole and the other properties are unchecked.", "properties": {"barrier for holes": {"bar": "missed, with an error in a change of 0.63 eV, where 0.5 was allowed and predicting no change gives 1.03", "least_change_taken_as_resolved": "0.65 eV"}}, "failed": {"barrier for electrons": "an error in a change of 1.63 eV, against a bar of 0.50 and 1.60 for predicting no change"}}, "known_limit": "Against 12 measured cases on GaN and SiC, ten of this method's conduction edges were within about 0.8 eV, as often high as low. MgO's was about 3 eV too low, and that of an oxide of Al and Ti 1.5 eV too high. So a change in the barrier for electrons between insulators was no better than predicting none.", "caveats": ["By our own rule, a cell is partly crystallised if its cations' strongest Bragg peak is over half a perfect crystal's. Glassy ones have 0.15 to 0.4 of it, and some lie between.", "The hybrid's gaps of these glasses can miss those of real films by about 2 eV either way. Silica's is 9.9 eV against a measured 8.9 (Afanas'ev and Stesmans, 2000), and MgO's barriers on GaN are 2.3 eV for holes and 0.1 for electrons, against a measured 1.2 and 2.8 (Supardan and colleagues, 2019)."], "quench_ps": 13.8, "partly_crystallised": false, "density_g_cm3": 7.239, "optical_permittivity_zz": 3.433, "gap_ev": {"r2scan": 4.661, "hse06": 5.772, "dielectric_dependent_pbe0": 6.93, "dielectric_dependent_pbe0_with_vibrations": 6.595}, "cations": {"Hf": {"anions_around": 6.286, "median_bond_angstrom": 2.106}, "Si": {"anions_around": 4.143, "median_bond_angstrom": 1.634}}, "largest_force_left_ev_angstrom": 0.047, "structure_from_learned_potential": {"lattice_angstrom": [[11.418, 0.0, 0.0], [0.0, 11.418, 0.0], [0.0, 0.0, 11.418]], "sites_fractional": [["O", 0.9165, 0.7112, 0.8195], ["O", 0.3108, 0.3792, 0.4665], ["O", 0.5703, 0.293, 0.4035], ["O", 0.6112, 0.8054, 0.1878], ["O", 0.2864, 0.5346, 0.6762], ["O", 0.2425, 0.6988, 0.4706], ["Hf", 0.9458, 0.1569, 0.7975], ["Hf", 0.6617, 0.9519, 0.5053], ["Hf", 0.1147, 0.5223, 0.6076], ["Hf", 0.4181, 0.8573, 0.1577], ["Hf", 0.4639, 0.4288, 0.3958], ["Hf", 0.5925, 0.6744, 0.317], ["Hf", 0.1851, 0.8264, 0.588], ["O", 0.0565, 0.5197, 0.7801], ["O", 0.1006, 0.1213, 0.7209], ["O", 0.357, 0.6014, 0.8719], ["Hf", 0.0401, 0.1614, 0.0958], ["O", 0.1466, 0.3526, 0.6208], ["O", 0.0945, 0.0258, 0.2142], ["Hf", 0.2357, 0.1715, 0.8276], ["O", 0.9241, 0.618, 0.3617], ["O", 0.9688, 0.3387, 0.0672], ["Si", 0.824, 0.1781, 0.5153], ["Hf", 0.6976, 0.3423, 0.2792], ["O", 0.4761, 0.2235, 0.6868], ["O", 0.3035, 0.0993, 0.9708], ["O", 0.283, 0.7585, 0.7086], ["O", 0.439, 0.6911, 0.2297], ["O", 0.7954, 0.7419, 0.0691], ["O", 0.5953, 0.4897, 0.2787], ["Si", 0.3393, 0.9719, 0.9176], ["Hf", 0.7484, 0.1218, 0.1063], ["O", 0.3845, 0.0207, 0.2296], ["Hf", 0.6149, 0.5697, 0.6178], ["O", 0.0791, 0.427, 0.2497], ["O", 0.221, 0.8919, 0.9063], ["O", 0.9932, 0.574, 0.1099], ["O", 0.0737, 0.0367, 0.4489], ["Hf", 0.4213, 0.0507, 0.6155], ["O", 0.0309, 0.8346, 0.0353], ["O", 0.3914, 0.3198, 0.2678], ["O", 0.4416, 0.9089, 0.9899], ["O", 0.2871, 0.9581, 0.5291], ["Hf", 0.8126, 0.3452, 0.9625], ["O", 0.8613, 0.0059, 0.7839], ["O", 0.8668, 0.1648, 0.9758], ["O", 0.172, 0.2388, 0.1636], ["Hf", 0.9539, 0.9819, 0.3206], ["O", 0.2381, 0.6167, 0.2732], ["O", 0.2834, 0.1801, 0.627], ["Hf", 0.9516, 0.4211, 0.391], ["O", 0.2694, 0.1533, 0.3837], ["O", 0.2569, 0.8112, 0.1105], ["Si", 0.052, 0.4471, 0.1128], ["O", 0.3305, 0.8363, 0.3295], ["O", 0.1086, 0.5043, 0.4387], ["O", 0.3544, 0.0183, 0.7802], ["O", 0.0828, 0.1665, 0.9245], ["O", 0.8913, 0.1159, 0.2045], ["O", 0.1699, 0.4435, 0.0339], ["Hf", 0.8555, 0.6704, 0.5125], ["O", 0.5151, 0.0623, 0.4554], ["O", 0.674, 0.2629, 0.8761], ["O", 0.9227, 0.4977, 0.5732], ["O", 0.1413, 0.6715, 0.9456], ["O", 0.2794, 0.3428, 0.8187], ["Hf", 0.2242, 0.9842, 0.339], ["Hf", 0.2122, 0.315, 0.3117], ["Hf", 0.939, 0.6891, 0.9943], ["Si", 0.3635, 0.647, 0.7385], ["O", 0.5664, 0.9557, 0.6454], ["O", 0.0615, 0.276, 0.4087], ["Hf", 0.0961, 0.6668, 0.3589], ["Si", 0.7411, 0.8476, 0.143], ["O", 0.6104, 0.8156, 0.422], ["Hf", 0.2062, 0.5137, 0.8851], ["O", 0.8151, 0.0555, 0.439], ["Hf", 0.3397, 0.3514, 0.6412], ["O", 0.771, 0.6459, 0.6719], ["O", 0.9379, 0.1858, 0.5999], ["O", 0.447, 0.6154, 0.4206], ["Hf", 0.9031, 0.8557, 0.7182], ["O", 0.0605, 0.8939, 0.6837], ["O", 0.5023, 0.4328, 0.585], ["Hf", 0.1172, 0.1775, 0.5486], ["O", 0.078, 0.844, 0.3516], ["O", 0.7156, 0.1686, 0.6074], ["O", 0.8256, 0.8792, 0.2553], ["O", 0.8347, 0.518, 0.9296], ["O", 0.0366, 0.6992, 0.558], ["O", 0.7172, 0.9612, 0.0621], ["Si", 0.3372, 0.6903, 0.3467], ["O", 0.8147, 0.2917, 0.4291], ["O", 0.8194, 0.8445, 0.5583], ["O", 0.7168, 0.3045, 0.1057], ["Hf", 0.467, 0.1571, 0.3123], ["Hf", 0.8728, 0.5212, 0.7584], ["Hf", 0.6367, 0.2807, 0.7139], ["O", 0.8917, 0.3299, 0.7978], ["O", 0.6928, 0.6014, 0.4615], ["O", 0.7009, 0.4449, 0.7104], ["O", 0.8388, 0.4329, 0.2641], ["O", 0.4949, 0.6639, 0.6933], ["O", 0.6238, 0.1519, 0.2324], ["Si", 0.1663, 0.8022, 0.0021]]}, "structure_after_r2scan": {"lattice_angstrom": [[11.242, 0.347, -0.304], [0.347, 11.103, -0.088], [-0.304, -0.088, 11.624]], "sites_fractional": [["O", 0.9195, 0.7107, 0.8151], ["O", 0.3201, 0.3798, 0.4742], ["O", 0.5775, 0.2855, 0.4058], ["O", 0.6111, 0.7968, 0.1966], ["O", 0.2961, 0.5206, 0.6777], ["O", 0.2245, 0.6855, 0.4564], ["Hf", 0.9522, 0.1593, 0.8136], ["Hf", 0.6744, 0.9577, 0.5116], ["Hf", 0.1215, 0.5534, 0.6045], ["Hf", 0.4126, 0.8438, 0.1571], ["Hf", 0.4675, 0.4281, 0.405], ["Hf", 0.5995, 0.6613, 0.3221], ["Hf", 0.1543, 0.8433, 0.543], ["O", 0.0686, 0.5194, 0.7702], ["O", 0.105, 0.1444, 0.7361], ["O", 0.3431, 0.6175, 0.8665], ["Hf", 0.0388, 0.1668, 0.1045], ["O", 0.1517, 0.3578, 0.6134], ["O", 0.0967, 0.021, 0.2222], ["Hf", 0.2466, 0.1652, 0.8415], ["O", 0.9127, 0.6182, 0.3681], ["O", 0.9617, 0.3526, 0.0717], ["Si", 0.823, 0.1778, 0.5138], ["Hf", 0.6953, 0.3356, 0.2743], ["O", 0.4827, 0.2095, 0.682], ["O", 0.3246, 0.0786, 0.9765], ["O", 0.2358, 0.734, 0.6761], ["O", 0.438, 0.6835, 0.2409], ["O", 0.7856, 0.749, 0.0573], ["O", 0.5846, 0.4832, 0.2765], ["Si", 0.3508, 0.9477, 0.9144], ["Hf", 0.7428, 0.1271, 0.0951], ["O", 0.3937, 0.0106, 0.2325], ["Hf", 0.6086, 0.5819, 0.6189], ["O", 0.0706, 0.4441, 0.2525], ["O", 0.2235, 0.8823, 0.8963], ["O", 0.0072, 0.603, 0.1285], ["O", 0.0927, 0.026, 0.4522], ["Hf", 0.4252, 0.0326, 0.6192], ["O", 0.0209, 0.8553, 0.0115], ["O", 0.389, 0.326, 0.2752], ["O", 0.4461, 0.8672, 0.9916], ["O", 0.3023, 0.9415, 0.5236], ["Hf", 0.8035, 0.359, 0.9578], ["O", 0.8729, 0.0085, 0.7885], ["O", 0.8669, 0.1722, 0.9774], ["O", 0.1671, 0.244, 0.1818], ["Hf", 0.9538, 0.9803, 0.3178], ["O", 0.2588, 0.5735, 0.2829], ["O", 0.2826, 0.1653, 0.6328], ["Hf", 0.9388, 0.4246, 0.4044], ["O", 0.2904, 0.1606, 0.3841], ["O", 0.2462, 0.8104, 0.1063], ["Si", 0.0497, 0.4582, 0.1137], ["O", 0.3098, 0.8262, 0.3254], ["O", 0.1045, 0.5031, 0.4397], ["O", 0.3684, 0.9996, 0.7835], ["O", 0.0943, 0.1592, 0.9422], ["O", 0.8873, 0.1228, 0.2007], ["O", 0.161, 0.4453, 0.0316], ["Hf", 0.8348, 0.6893, 0.5084], ["O", 0.5178, 0.0537, 0.4545], ["O", 0.6698, 0.2819, 0.8595], ["O", 0.923, 0.5043, 0.5746], ["O", 0.1303, 0.6703, 0.9483], ["O", 0.2881, 0.3359, 0.8266], ["Hf", 0.2397, 0.9987, 0.3388], ["Hf", 0.2104, 0.3346, 0.327], ["Hf", 0.9337, 0.6982, 0.9878], ["Si", 0.3462, 0.6508, 0.7316], ["O", 0.5813, 0.9385, 0.6424], ["O", 0.0608, 0.2744, 0.4096], ["Hf", 0.0845, 0.6382, 0.3192], ["Si", 0.7279, 0.8505, 0.1398], ["O", 0.6724, 0.7947, 0.4299], ["Hf", 0.2085, 0.5104, 0.8857], ["O", 0.8234, 0.0576, 0.4309], ["Hf", 0.3386, 0.3401, 0.6444], ["O", 0.7614, 0.6637, 0.6638], ["O", 0.936, 0.1865, 0.6036], ["O", 0.4571, 0.6235, 0.4353], ["Hf", 0.932, 0.8591, 0.7172], ["O", 0.0753, 0.9237, 0.6703], ["O", 0.5144, 0.4226, 0.5971], ["Hf", 0.1111, 0.1857, 0.5621], ["O", 0.049, 0.8209, 0.3648], ["O", 0.7132, 0.1584, 0.5964], ["O", 0.8253, 0.8868, 0.2417], ["O", 0.8498, 0.5308, 0.9286], ["O", 0.0121, 0.7127, 0.5825], ["O", 0.6856, 0.9676, 0.0638], ["Si", 0.3328, 0.6795, 0.3531], ["O", 0.8091, 0.2972, 0.4353], ["O", 0.8322, 0.8687, 0.5712], ["O", 0.709, 0.3132, 0.096], ["Hf", 0.4713, 0.1569, 0.3134], ["Hf", 0.8782, 0.5299, 0.7518], ["Hf", 0.6349, 0.2906, 0.6959], ["O", 0.8964, 0.3355, 0.8055], ["O", 0.6886, 0.5713, 0.4653], ["O", 0.7083, 0.4577, 0.711], ["O", 0.8329, 0.4282, 0.2656], ["O", 0.4774, 0.6745, 0.6939], ["O", 0.6244, 0.1592, 0.2246], ["Si", 0.159, 0.8069, 0.9918]]}, "run_times": ["r²SCAN and HSE06 on the channel's crystal in our DFT code (8 atoms): 8 s on 16 vCPUs (Intel Xeon).", "melt, quench and vibrations of the glass with PET-MAD, 6 runs (105 atoms): 2,193 to 2,435 s each on 4 vCPUs (AMD EPYC).", "r²SCAN relaxation of the glass in our DFT code, 6 runs (105 atoms): 224 to 977 s each on 16 vCPUs (AMD EPYC, Intel Xeon).", "levels of the glass in our DFT code, once with HSE06 and twice with dielectric-dependent PBE0, 6 runs (105 atoms): 405 to 776 s each on 16 vCPUs (AMD EPYC, Intel Xeon).", "melt and quench of the insulator on the channel with PET-MAD, 10 runs (270 atoms): 1,029 to 2,276 s each on 16 vCPUs (AMD EPYC).", "r²SCAN relaxation of the stack in our DFT code, 10 runs (366 atoms): 193 to 1,001 s each on 16 vCPUs (AMD EPYC, Intel Xeon)."]}